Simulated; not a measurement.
{"formula": "Cs2CuCl4", "space_group": "Pnma", "property": "the elastic constants, and the bulk, shear and Young's moduli", "method": {"name": "small strains, starting from the crystal as relaxed in r²SCAN+D3", "program": "our DFT code", "run_in": "r²SCAN+D3", "as_run": ["Our DFT code strained the relaxed crystal, in r²SCAN+D3."], "in_general": "The cell is strained slightly along each independent direction, its atoms are relaxed, and the elastic constants are read from the stresses, in the ground state's own method and magnetic order. The moduli are Hill's means for a dense polycrystal at 0 K. They say how a perfect crystal gives at first, and nothing of when it yields or breaks. Our DFT code, VASP or ABINIT gives the forces and stresses, and our own scripts fit the constants to them. Outside our DFT code they also relax the atoms, and they correct VASP's stress for its cutoff."}, "notes": ["Our DFT code strained the relaxed crystal, in r²SCAN+D3."], "structure": {"cell": {"a": 9.725, "b": 7.536, "c": 12.252}, "sites": [["Cs", "4c", 0.0095, 0.25, 0.1713], ["Cs", "4c", 0.133, 0.25, 0.6052], ["Cu", "4c", 0.2305, 0.25, 0.9187], ["Cl", "4c", 0.0041, 0.25, 0.8787], ["Cl", "4c", 0.3482, 0.25, 0.0762], ["Cl", "8d", 0.2081, 0.0159, 0.3572]], "relaxed_in": "r²SCAN+D3", "starting_structure": "a measured one from the Crystallography Open Database"}, "values": {"bulk_modulus_in_GPa": 16, "shear_modulus_in_GPa": 6, "Young's_modulus_in_GPa": 15}, "notes_on_the_results": {"notes": ["Elastic constants in GPa (atoms relaxed under strains of about 1%, x along a and y in the plane of a and b): C₁₁ = 27.4, C₁₂ = 7.2, C₁₃ = 12.0, C₂₂ = 27.7, C₂₃ = 9.3, C₃₃ = 28.0, C₄₄ = 2.4, C₅₅ = 6.9, C₆₆ = 4.5.", "A polycrystal, by Hill's mean: bulk modulus 15.5 GPa, shear modulus 5.7 GPa, Young's modulus 15.2 GPa, Poisson's ratio 0.34."]}, "run_times": {"this_calculation": ["Our DFT code, r²SCAN+D3 relaxation in a fixed cell for the elastic constants, 7 runs (28 atoms, 72 k-points, spin-polarised): from 81 s (3 steps) to 5.8 min (5 steps) on 16 vCPUs, summing to 15 min.", "Our DFT code, r²SCAN+D3 single point for the elastic constants (28 atoms, 72 k-points, spin-polarised): 37 s on 16 vCPUs (Intel Xeon).", "Together these used 4.3 vCPU-hours."]}}